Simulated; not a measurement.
{"formula": "In3GaO6", "space_group": "R-3", "property": "surface energy and band edges", "of": {"face": "(1 1 -2 0)", "termination": "In, with O at 0.48 Å beneath it as cut"}, "method": {"name": "r²SCAN on a slab, with HSE06 for the band edges that are marked so", "program": "dft", "known_error": "In our tests on ten faces, ionisation energies were on average 0.4 eV off in HSE06 and 0.8 in r²SCAN, and up to 1.1 and 1.7 too low (MgO), and seven faces' affinities 0.3 and 0.4 eV off on average, and up to 0.9 and 1.2; the surface energy is untested."}, "notes": ["The band edges are the crystal's own, and leave out the face's states in the gap.", "The cut parts a slightly buckled plane of atoms, and a face that ends in the whole plane can have very different values.", "The cut breaks 22.0 In–O (2.15 to 2.25 Å) bonds per nm², for the two new faces together.", "The slab is bare and stoichiometric. A learned potential (PET-OMat) chose its cut and starting positions, from which r²SCAN relaxed it, with its middle held. A reconstruction may have been missed.", "The remaining notes are on the crystal's structure and ground state.", "The gap of an oxide of Zn, Cd, In or tetravalent Sn in r²SCAN is often half the real one."], "caution": "Some of these results are doubtful; see the notes after them.", "values": {"surface_energy_J_per_m2": 1.72, "ionisation_energy_eV": 6.25, "electron_affinity_eV": 4.22, "ionisation_energy_hse06_eV": 6.88, "electron_affinity_hse06_eV": 3.88, "gap_at_face_eV": 1.61, "filled_surface_states_above_valence_top_eV": 0.42, "tensile_surface_stress_averaged_over_directions_N_per_m": -0.4, "outer_atoms_move_out_from_slab_middle_A": {"In": -0.63}}, "structure": {"cell": {"a": 8.94, "c": 10.578}, "sites": [["In", "18f", 0.0426, 0.2667, 0.2067], ["Ga", "3a", 0, 0, 0], ["Ga", "3b", 0, 0, 0.5], ["O", "18f", 0.0241, 0.2036, 0.4026], ["O", "18f", 0.0268, 0.185, 0.883]], "relaxed_in": "r²SCAN", "starting_structure": "a calculated one from the Alexandria database", "slab": {"atoms": 100, "thickness_A": 22.3, "surface_cell": {"a": 6.25, "b": 8.74, "gamma": 91.9}}}, "ground_state": {"method": "r²SCAN", "program": "dft", "energy_above_hull_meV_per_atom": 20, "magnetic_order": "none"}, "notes_on_the_results": {"notes": ["Another cut of this face, which the learned potential puts about as low or lower, wasn't calculated to the end or failed a check."]}, "run_times": {"this_property": ["The learned potential PET-OMat, first guess at the structure, which DFT may not use (20 atoms): 11 s on 4 vCPUs (Intel Xeon).", "The learned potential PET-OMat, screening and relaxations of candidate slabs, 5 runs: from 2.0 min (at most 128 atoms, 1 face) to 5.5 min (at most 128 atoms, 13 faces) on 16 vCPUs, summing to 16 min.", "r²SCAN relaxation in a fixed cell, 6 runs (cell with vacuum): from 25 s (60 atoms, 6 k-points, 5 steps) to 2.3 min (120 atoms, 4 k-points, 8 steps) on 16 vCPUs (AMD EPYC), summing to 6.8 min.", "r²SCAN single point, 18 runs: from 14 s (40 atoms, 36 k-points) to 8.1 min (100 atoms, 63 k-points, cell with vacuum) on 16 vCPUs, summing to 31 min.", "r²SCAN single point, 3 runs (20 atoms): from 9 s (4×4×4 k-mesh) to 19 s (104 k-points) on 4 vCPUs, summing to 45 s.", "r²SCAN single point with band energies, 3 runs (cell with vacuum): from 96 s (100 atoms, 12 k-points, bands at 20 k-points) to 4.0 min (180 atoms, 8 k-points, bands at 11 k-points) on 16 vCPUs (AMD EPYC), summing to 7.4 min.", "r²SCAN single point with band energies, 2 runs (20 atoms, bands at 1 k-point): 8 s (54 k-points) and 10 s (32 k-points) on 4 vCPUs (AMD EPYC).", "HSE06 single point with band energies (20 atoms, 54 k-points, bands at 2 k-points): 40 s on 16 vCPUs (Intel Xeon).", "HSE06 single point, 2 runs (cell with vacuum): 24 min (80 atoms, 4 k-points) and 42 min (120 atoms, 2 k-points) on 32 vCPUs (AMD EPYC).", "HSE06 single point (60 atoms, 4 k-points, cell with vacuum): 10 min on 16 vCPUs (AMD EPYC).", "Together these used 55 vCPU-hours.", "These runs were for 6 cuts of its faces together."]}}